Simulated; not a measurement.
{"series": "A molecule breaks one of a surface atom's bonds (the etchant: HF; the proton's relay: NH₃; the surface: amorphous SiO₂ with 4.1 OH per nm²; the site: 1; the atom's end groups at first: F; the kind of bond: one to the solid; the earlier steps' gas: HF)", "what_changes": "the number of earlier steps on that atom", "about": "These values are gathered from the members' own records, and the series may have further members that aren't given here. A pair of members is compared in the methods that have both. The methods disagree on it if two put it in opposite orders, each by more than any stated margin, and it's otherwise too close to tell if one is within that margin. Signs are counted likewise. A percentage is null where the mean size is within the margin. Agreement between methods doesn't show that they're right.", "quantities": [{"quantity": "the barrier from the lowest earlier minimum on the surface to the saddle, in eV", "methods_and_checks": ["Plane-wave PAW DFT on slabs in the DFT code, with no zero-point terms. A learned potential proposed the structures, r²SCAN+rVV10 converged them, and any other method is a single point on those. Where 17 saddles from the same search were set against experiments, mostly for small molecules on silicon and metals, r²SCAN+rVV10's energy from the gas was off by 0.38 eV on average (70% of their mean size), and too low in 16. Against seven measured activation energies of eliminations from silanes, halodisilanes and germanes in the gas, r²SCAN+rVV10 with zero-point terms was off by 0.18 eV on average (8%), and missed our mark on the changes between like reactions (0.28 eV off, or about 100% of their mean size). On those molecules ωB97M-V (7%) and CCSD(T) (5%) met our marks. The highest step of one atom's removal didn't predict the measured activation energies of eight whole etches of Si and SiO₂, and missed our mark. Three of those, all by halogens or their atoms, had a stage for which no path to a stable product was found, and the other five were off by 0.8 eV on average (about 80%). RPBE has no dispersion term, so can put a state that dispersion binds, as it does a large adsorbed molecule, far too high. The methods' agreement is therefore also counted without it. A value “on a cluster” is a hybrid's on the slab, corrected to the named method on a cluster that is cut from it, and so isn't independent of that hybrid's."], "members": [{"member": "0, (*O)₃SiF, bond to *O (a back bond)", "note": "Its own record lists a doubt. In its adsorbed complex a proton is shared or has passed to a base. It counts from a form of the surface 0.24 eV below the prepared one.", "r²SCAN+rVV10": 0.55, "CCSD(T) on a cluster": 0.59, "HSE06-D3(BJ)": 0.56, "rev-vdW-DF2": 0.52, "RPBE": 0.7, "ωB97M-V": 0.57}, {"member": "1, (*O)₂SiF₂, bond to *O (a back bond)", "note": "Its own record lists a doubt. In its adsorbed complex a proton is shared or has passed to a base.", "r²SCAN+rVV10": 0.59, "CCSD(T) on a cluster": 0.61, "HSE06-D3(BJ)": 0.66, "rev-vdW-DF2": 0.66, "RPBE": 0.78, "ωB97M-V": 0.58}, {"member": "2, (*O)SiF₃, bond to *O (a back bond)", "note": "Its own record lists a doubt.", "r²SCAN+rVV10": 0.61, "CCSD(T) on a cluster": 0.58, "HSE06-D3(BJ)": 0.54, "rev-vdW-DF2": 0.5, "RPBE": 0.41, "ωB97M-V": 0.65}], "agreement": {"margin": 0.03, "all methods but CCSD(T) on a cluster and RPBE": {"on_each_member's_sign": {"agree": 3, "disagree": 0}, "on_each_pair's_order": {"agree": 0, "disagree": 1, "too_close_to_tell": 2}}, "all methods": {"on_each_member's_sign": {"agree": 3, "disagree": 0}, "on_each_pair's_order": {"agree": 0, "disagree": 2, "too_close_to_tell": 1}}, "HSE06-D3(BJ) against r²SCAN+rVV10": {"on_each_member's_sign": {"agree": 3, "disagree": 0}, "on_each_pair's_order": {"agree": 1, "disagree": 0, "too_close_to_tell": 2}, "mean_difference": 0.00333, "mean_absolute_difference_as_percent_of_the_mean_size": 8.6, "mean_absolute_difference_in_changes_between_members_as_percent_of_their_mean_size": 233.3}, "rev-vdW-DF2 against r²SCAN+rVV10": {"on_each_member's_sign": {"agree": 3, "disagree": 0}, "on_each_pair's_order": {"agree": 1, "disagree": 0, "too_close_to_tell": 2}, "mean_difference": -0.0233, "mean_absolute_difference_as_percent_of_the_mean_size": 12.0, "mean_absolute_difference_in_changes_between_members_as_percent_of_their_mean_size": 300.0}, "ωB97M-V against r²SCAN+rVV10": {"on_each_member's_sign": {"agree": 3, "disagree": 0}, "on_each_pair's_order": {"agree": 1, "disagree": 0, "too_close_to_tell": 2}, "mean_difference": 0.0167, "mean_absolute_difference_as_percent_of_the_mean_size": 4.0, "mean_absolute_difference_in_changes_between_members_as_percent_of_their_mean_size": 83.3}, "CCSD(T) on a cluster against r²SCAN+rVV10": {"on_each_member's_sign": {"agree": 3, "disagree": 0}, "on_each_pair's_order": {"agree": 0, "disagree": 0, "too_close_to_tell": 3}, "mean_difference": 0.01, "mean_absolute_difference_as_percent_of_the_mean_size": 5.1, "mean_absolute_difference_in_changes_between_members_as_percent_of_their_mean_size": 116.7}, "RPBE against r²SCAN+rVV10": {"on_each_member's_sign": {"agree": 3, "disagree": 0}, "on_each_pair's_order": {"agree": 1, "disagree": 1, "too_close_to_tell": 1}, "mean_difference": 0.0467, "mean_absolute_difference_as_percent_of_the_mean_size": 30.9, "mean_absolute_difference_in_changes_between_members_as_percent_of_their_mean_size": 650.0}}}, {"quantity": "the largest rise on the whole way from the reactants to the products, any desorption included, in eV", "methods_and_checks": ["Plane-wave PAW DFT on slabs in the DFT code, with no zero-point terms. A learned potential proposed the structures, r²SCAN+rVV10 converged them, and any other method is a single point on those. Where 17 saddles from the same search were set against experiments, mostly for small molecules on silicon and metals, r²SCAN+rVV10's energy from the gas was off by 0.38 eV on average (70% of their mean size), and too low in 16. Against seven measured activation energies of eliminations from silanes, halodisilanes and germanes in the gas, r²SCAN+rVV10 with zero-point terms was off by 0.18 eV on average (8%), and missed our mark on the changes between like reactions (0.28 eV off, or about 100% of their mean size). On those molecules ωB97M-V (7%) and CCSD(T) (5%) met our marks. The highest step of one atom's removal didn't predict the measured activation energies of eight whole etches of Si and SiO₂, and missed our mark. Three of those, all by halogens or their atoms, had a stage for which no path to a stable product was found, and the other five were off by 0.8 eV on average (about 80%). RPBE has no dispersion term, so can put a state that dispersion binds, as it does a large adsorbed molecule, far too high. The methods' agreement is therefore also counted without it. A value “on a cluster” is a hybrid's on the slab, corrected to the named method on a cluster that is cut from it, and so isn't independent of that hybrid's."], "members": [{"member": "0, (*O)₃SiF, bond to *O (a back bond)", "note": "Its own record lists a doubt. In its adsorbed complex a proton is shared or has passed to a base. It counts from a form of the surface 0.24 eV below the prepared one. It includes the relay's own desorption.", "r²SCAN+rVV10": 0.9, "CCSD(T) on a cluster": 0.81, "HSE06-D3(BJ)": 0.89, "rev-vdW-DF2": 0.88, "RPBE": 0.7, "ωB97M-V": 0.82}, {"member": "1, (*O)₂SiF₂, bond to *O (a back bond)", "note": "Its own record lists a doubt. In its adsorbed complex a proton is shared or has passed to a base. It includes the relay's own desorption.", "r²SCAN+rVV10": 1.18, "CCSD(T) on a cluster": 0.99, "HSE06-D3(BJ)": 1.19, "rev-vdW-DF2": 1.21, "RPBE": 0.78, "ωB97M-V": 1.04}, {"member": "2, (*O)SiF₃, bond to *O (a back bond)", "note": "Its own record lists a doubt. It includes the relay's own desorption.", "r²SCAN+rVV10": 1.49, "CCSD(T) on a cluster": 1.19, "HSE06-D3(BJ)": 1.31, "rev-vdW-DF2": 1.24, "RPBE": 0.41, "ωB97M-V": 1.33}], "agreement": {"margin": 0.03, "all methods but CCSD(T) on a cluster and RPBE": {"on_each_member's_sign": {"agree": 3, "disagree": 0}, "on_each_pair's_order": {"agree": 2, "disagree": 0, "too_close_to_tell": 1}}, "all methods": {"on_each_member's_sign": {"agree": 3, "disagree": 0}, "on_each_pair's_order": {"agree": 1, "disagree": 2}}, "HSE06-D3(BJ) against r²SCAN+rVV10": {"on_each_member's_sign": {"agree": 3, "disagree": 0}, "on_each_pair's_order": {"agree": 3, "disagree": 0}, "mean_difference": -0.06, "mean_absolute_difference_as_percent_of_the_mean_size": 5.6, "mean_absolute_difference_in_changes_between_members_as_percent_of_their_mean_size": 32.2}, "rev-vdW-DF2 against r²SCAN+rVV10": {"on_each_member's_sign": {"agree": 3, "disagree": 0}, "on_each_pair's_order": {"agree": 2, "disagree": 0, "too_close_to_tell": 1}, "mean_difference": -0.08, "mean_absolute_difference_as_percent_of_the_mean_size": 8.4, "mean_absolute_difference_in_changes_between_members_as_percent_of_their_mean_size": 47.5}, "ωB97M-V against r²SCAN+rVV10": {"on_each_member's_sign": {"agree": 3, "disagree": 0}, "on_each_pair's_order": {"agree": 3, "disagree": 0}, "mean_difference": -0.127, "mean_absolute_difference_as_percent_of_the_mean_size": 10.6, "mean_absolute_difference_in_changes_between_members_as_percent_of_their_mean_size": 13.6}, "CCSD(T) on a cluster against r²SCAN+rVV10": {"on_each_member's_sign": {"agree": 3, "disagree": 0}, "on_each_pair's_order": {"agree": 3, "disagree": 0}, "mean_difference": -0.193, "mean_absolute_difference_as_percent_of_the_mean_size": 16.2, "mean_absolute_difference_in_changes_between_members_as_percent_of_their_mean_size": 35.6}, "RPBE against r²SCAN+rVV10": {"on_each_member's_sign": {"agree": 3, "disagree": 0}, "on_each_pair's_order": {"agree": 1, "disagree": 2}, "mean_difference": -0.56, "mean_absolute_difference_as_percent_of_the_mean_size": 47.1, "mean_absolute_difference_in_changes_between_members_as_percent_of_their_mean_size": 149.2}}}, {"quantity": "the saddle's energy from the gas, in eV", "methods_and_checks": ["Plane-wave PAW DFT on slabs in the DFT code, with no zero-point terms. A learned potential proposed the structures, r²SCAN+rVV10 converged them, and any other method is a single point on those. Where 17 saddles from the same search were set against experiments, mostly for small molecules on silicon and metals, r²SCAN+rVV10's energy from the gas was off by 0.38 eV on average (70% of their mean size), and too low in 16. Against seven measured activation energies of eliminations from silanes, halodisilanes and germanes in the gas, r²SCAN+rVV10 with zero-point terms was off by 0.18 eV on average (8%), and missed our mark on the changes between like reactions (0.28 eV off, or about 100% of their mean size). On those molecules ωB97M-V (7%) and CCSD(T) (5%) met our marks. The highest step of one atom's removal didn't predict the measured activation energies of eight whole etches of Si and SiO₂, and missed our mark. Three of those, all by halogens or their atoms, had a stage for which no path to a stable product was found, and the other five were off by 0.8 eV on average (about 80%). RPBE has no dispersion term, so can put a state that dispersion binds, as it does a large adsorbed molecule, far too high. The methods' agreement is therefore also counted without it. A value “on a cluster” is a hybrid's on the slab, corrected to the named method on a cluster that is cut from it, and so isn't independent of that hybrid's."], "members": [{"member": "0, (*O)₃SiF, bond to *O (a back bond)", "note": "Its own record lists a doubt. In its adsorbed complex a proton is shared or has passed to a base. It counts from a form of the surface 0.24 eV below the prepared one.", "r²SCAN+rVV10": -1.12, "CCSD(T) on a cluster": -0.78, "HSE06-D3(BJ)": -0.93, "rev-vdW-DF2": -1.05, "RPBE": -0.17, "ωB97M-V": -0.91}, {"member": "1, (*O)₂SiF₂, bond to *O (a back bond)", "note": "Its own record lists a doubt. In its adsorbed complex a proton is shared or has passed to a base.", "r²SCAN+rVV10": -1.26, "CCSD(T) on a cluster": -0.95, "HSE06-D3(BJ)": -1.08, "rev-vdW-DF2": -1.14, "RPBE": -0.32, "ωB97M-V": -1.06}, {"member": "2, (*O)SiF₃, bond to *O (a back bond)", "note": "Its own record lists a doubt.", "r²SCAN+rVV10": -1.09, "CCSD(T) on a cluster": -0.77, "HSE06-D3(BJ)": -0.93, "rev-vdW-DF2": -1.0, "RPBE": -0.23, "ωB97M-V": -0.84}], "agreement": {"margin": 0.03, "all methods but CCSD(T) on a cluster and RPBE": {"on_each_member's_sign": {"agree": 3, "disagree": 0}, "on_each_pair's_order": {"agree": 2, "disagree": 0, "too_close_to_tell": 1}}, "all methods": {"on_each_member's_sign": {"agree": 3, "disagree": 0}, "on_each_pair's_order": {"agree": 2, "disagree": 1}}, "HSE06-D3(BJ) against r²SCAN+rVV10": {"on_each_member's_sign": {"agree": 3, "disagree": 0}, "on_each_pair's_order": {"agree": 2, "disagree": 0, "too_close_to_tell": 1}, "mean_difference": 0.177, "mean_absolute_difference_as_percent_of_the_mean_size": 15.3, "mean_absolute_difference_in_changes_between_members_as_percent_of_their_mean_size": 17.6}, "rev-vdW-DF2 against r²SCAN+rVV10": {"on_each_member's_sign": {"agree": 3, "disagree": 0}, "on_each_pair's_order": {"agree": 2, "disagree": 0, "too_close_to_tell": 1}, "mean_difference": 0.0933, "mean_absolute_difference_as_percent_of_the_mean_size": 8.1, "mean_absolute_difference_in_changes_between_members_as_percent_of_their_mean_size": 29.4}, "ωB97M-V against r²SCAN+rVV10": {"on_each_member's_sign": {"agree": 3, "disagree": 0}, "on_each_pair's_order": {"agree": 2, "disagree": 0, "too_close_to_tell": 1}, "mean_difference": 0.22, "mean_absolute_difference_as_percent_of_the_mean_size": 19.0, "mean_absolute_difference_in_changes_between_members_as_percent_of_their_mean_size": 29.4}, "CCSD(T) on a cluster against r²SCAN+rVV10": {"on_each_member's_sign": {"agree": 3, "disagree": 0}, "on_each_pair's_order": {"agree": 2, "disagree": 0, "too_close_to_tell": 1}, "mean_difference": 0.323, "mean_absolute_difference_as_percent_of_the_mean_size": 28.0, "mean_absolute_difference_in_changes_between_members_as_percent_of_their_mean_size": 17.6}, "RPBE against r²SCAN+rVV10": {"on_each_member's_sign": {"agree": 3, "disagree": 0}, "on_each_pair's_order": {"agree": 2, "disagree": 0, "too_close_to_tell": 1}, "mean_difference": 0.917, "mean_absolute_difference_as_percent_of_the_mean_size": 79.3, "mean_absolute_difference_in_changes_between_members_as_percent_of_their_mean_size": 52.9}}}, {"quantity": "the adsorption energy, in eV", "methods_and_checks": ["Plane-wave PAW DFT on slabs in the DFT code, with no zero-point terms. A learned potential proposed the structures, r²SCAN+rVV10 converged them, and any other method is a single point on those. Where 17 saddles from the same search were set against experiments, mostly for small molecules on silicon and metals, r²SCAN+rVV10's energy from the gas was off by 0.38 eV on average (70% of their mean size), and too low in 16. Against seven measured activation energies of eliminations from silanes, halodisilanes and germanes in the gas, r²SCAN+rVV10 with zero-point terms was off by 0.18 eV on average (8%), and missed our mark on the changes between like reactions (0.28 eV off, or about 100% of their mean size). On those molecules ωB97M-V (7%) and CCSD(T) (5%) met our marks. The highest step of one atom's removal didn't predict the measured activation energies of eight whole etches of Si and SiO₂, and missed our mark. Three of those, all by halogens or their atoms, had a stage for which no path to a stable product was found, and the other five were off by 0.8 eV on average (about 80%). RPBE has no dispersion term, so can put a state that dispersion binds, as it does a large adsorbed molecule, far too high. The methods' agreement is therefore also counted without it. A value “on a cluster” is a hybrid's on the slab, corrected to the named method on a cluster that is cut from it, and so isn't independent of that hybrid's."], "members": [{"member": "0, (*O)₃SiF, bond to *O (a back bond)", "note": "Its own record lists a doubt. In its adsorbed complex a proton is shared or has passed to a base. It counts from a form of the surface 0.24 eV below the prepared one.", "r²SCAN+rVV10": -1.62, "CCSD(T) on a cluster": -1.35, "HSE06-D3(BJ)": -1.48, "rev-vdW-DF2": -1.57, "RPBE": -0.87, "ωB97M-V": -1.42}, {"member": "1, (*O)₂SiF₂, bond to *O (a back bond)", "note": "Its own record lists a doubt. In its adsorbed complex a proton is shared or has passed to a base.", "r²SCAN+rVV10": -1.84, "CCSD(T) on a cluster": -1.56, "HSE06-D3(BJ)": -1.74, "rev-vdW-DF2": -1.8, "RPBE": -1.1, "ωB97M-V": -1.63}, {"member": "2, (*O)SiF₃, bond to *O (a back bond)", "note": "Its own record lists a doubt.", "r²SCAN+rVV10": -1.4, "CCSD(T) on a cluster": -1.16, "HSE06-D3(BJ)": -1.28, "rev-vdW-DF2": -1.29, "RPBE": -0.65, "ωB97M-V": -1.23}], "agreement": {"margin": 0.03, "all methods but CCSD(T) on a cluster and RPBE": {"on_each_member's_sign": {"agree": 3, "disagree": 0}, "on_each_pair's_order": {"agree": 3, "disagree": 0}}, "all methods": {"on_each_member's_sign": {"agree": 3, "disagree": 0}, "on_each_pair's_order": {"agree": 3, "disagree": 0}}, "HSE06-D3(BJ) against r²SCAN+rVV10": {"on_each_member's_sign": {"agree": 3, "disagree": 0}, "on_each_pair's_order": {"agree": 3, "disagree": 0}, "mean_difference": 0.12, "mean_absolute_difference_as_percent_of_the_mean_size": 7.4, "mean_absolute_difference_in_changes_between_members_as_percent_of_their_mean_size": 9.1}, "rev-vdW-DF2 against r²SCAN+rVV10": {"on_each_member's_sign": {"agree": 3, "disagree": 0}, "on_each_pair's_order": {"agree": 3, "disagree": 0}, "mean_difference": 0.0667, "mean_absolute_difference_as_percent_of_the_mean_size": 4.1, "mean_absolute_difference_in_changes_between_members_as_percent_of_their_mean_size": 15.9}, "ωB97M-V against r²SCAN+rVV10": {"on_each_member's_sign": {"agree": 3, "disagree": 0}, "on_each_pair's_order": {"agree": 3, "disagree": 0}, "mean_difference": 0.193, "mean_absolute_difference_as_percent_of_the_mean_size": 11.9, "mean_absolute_difference_in_changes_between_members_as_percent_of_their_mean_size": 9.1}, "CCSD(T) on a cluster against r²SCAN+rVV10": {"on_each_member's_sign": {"agree": 3, "disagree": 0}, "on_each_pair's_order": {"agree": 3, "disagree": 0}, "mean_difference": 0.263, "mean_absolute_difference_as_percent_of_the_mean_size": 16.3, "mean_absolute_difference_in_changes_between_members_as_percent_of_their_mean_size": 9.1}, "RPBE against r²SCAN+rVV10": {"on_each_member's_sign": {"agree": 3, "disagree": 0}, "on_each_pair's_order": {"agree": 3, "disagree": 0}, "mean_difference": 0.747, "mean_absolute_difference_as_percent_of_the_mean_size": 46.1, "mean_absolute_difference_in_changes_between_members_as_percent_of_their_mean_size": 2.3}}}, {"quantity": "the reaction energy, in eV", "methods_and_checks": ["Plane-wave PAW DFT on slabs in the DFT code, with no zero-point terms. A learned potential proposed the structures, r²SCAN+rVV10 converged them, and any other method is a single point on those. Where 17 saddles from the same search were set against experiments, mostly for small molecules on silicon and metals, r²SCAN+rVV10's energy from the gas was off by 0.38 eV on average (70% of their mean size), and too low in 16. Against seven measured activation energies of eliminations from silanes, halodisilanes and germanes in the gas, r²SCAN+rVV10 with zero-point terms was off by 0.18 eV on average (8%), and missed our mark on the changes between like reactions (0.28 eV off, or about 100% of their mean size). On those molecules ωB97M-V (7%) and CCSD(T) (5%) met our marks. The highest step of one atom's removal didn't predict the measured activation energies of eight whole etches of Si and SiO₂, and missed our mark. Three of those, all by halogens or their atoms, had a stage for which no path to a stable product was found, and the other five were off by 0.8 eV on average (about 80%). RPBE has no dispersion term, so can put a state that dispersion binds, as it does a large adsorbed molecule, far too high. The methods' agreement is therefore also counted without it. A value “on a cluster” is a hybrid's on the slab, corrected to the named method on a cluster that is cut from it, and so isn't independent of that hybrid's."], "members": [{"member": "0, (*O)₃SiF, bond to *O (a back bond)", "note": "Its own record lists a doubt. In its adsorbed complex a proton is shared or has passed to a base. It counts from a form of the surface 0.24 eV below the prepared one. ", "r²SCAN+rVV10": -1.38, "CCSD(T) on a cluster": -1.31, "HSE06-D3(BJ)": -1.3, "rev-vdW-DF2": -1.3, "RPBE": -1.23, "ωB97M-V": -1.32}, {"member": "1, (*O)₂SiF₂, bond to *O (a back bond)", "note": "Its own record lists a doubt. In its adsorbed complex a proton is shared or has passed to a base.", "r²SCAN+rVV10": -0.66, "CCSD(T) on a cluster": -0.57, "HSE06-D3(BJ)": -0.55, "rev-vdW-DF2": -0.59, "RPBE": -0.44, "ωB97M-V": -0.6}, {"member": "2, (*O)SiF₃, bond to *O (a back bond)", "note": "Its own record lists a doubt.", "r²SCAN+rVV10": -0.21, "CCSD(T) on a cluster": -0.16, "HSE06-D3(BJ)": -0.16, "rev-vdW-DF2": -0.26, "RPBE": -0.48, "ωB97M-V": -0.16}], "agreement": {"margin": 0.03, "all methods but CCSD(T) on a cluster and RPBE": {"on_each_member's_sign": {"agree": 3, "disagree": 0}, "on_each_pair's_order": {"agree": 3, "disagree": 0}}, "all methods": {"on_each_member's_sign": {"agree": 3, "disagree": 0}, "on_each_pair's_order": {"agree": 2, "disagree": 1}}, "HSE06-D3(BJ) against r²SCAN+rVV10": {"on_each_member's_sign": {"agree": 3, "disagree": 0}, "on_each_pair's_order": {"agree": 3, "disagree": 0}, "mean_difference": 0.08, "mean_absolute_difference_as_percent_of_the_mean_size": 10.7, "mean_absolute_difference_in_changes_between_members_as_percent_of_their_mean_size": 5.1}, "rev-vdW-DF2 against r²SCAN+rVV10": {"on_each_member's_sign": {"agree": 3, "disagree": 0}, "on_each_pair's_order": {"agree": 3, "disagree": 0}, "mean_difference": 0.0333, "mean_absolute_difference_as_percent_of_the_mean_size": 8.9, "mean_absolute_difference_in_changes_between_members_as_percent_of_their_mean_size": 11.1}, "ωB97M-V against r²SCAN+rVV10": {"on_each_member's_sign": {"agree": 3, "disagree": 0}, "on_each_pair's_order": {"agree": 3, "disagree": 0}, "mean_difference": 0.0567, "mean_absolute_difference_as_percent_of_the_mean_size": 7.6, "mean_absolute_difference_in_changes_between_members_as_percent_of_their_mean_size": 0.9}, "CCSD(T) on a cluster against r²SCAN+rVV10": {"on_each_member's_sign": {"agree": 3, "disagree": 0}, "on_each_pair's_order": {"agree": 3, "disagree": 0}, "mean_difference": 0.07, "mean_absolute_difference_as_percent_of_the_mean_size": 9.3, "mean_absolute_difference_in_changes_between_members_as_percent_of_their_mean_size": 3.4}, "RPBE against r²SCAN+rVV10": {"on_each_member's_sign": {"agree": 3, "disagree": 0}, "on_each_pair's_order": {"agree": 2, "disagree": 1}, "mean_difference": 0.0333, "mean_absolute_difference_as_percent_of_the_mean_size": 28.4, "mean_absolute_difference_in_changes_between_members_as_percent_of_their_mean_size": 41.9}}}]}